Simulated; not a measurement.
{"formula": "CeNi9Si2", "space_group": "I4_1/amd", "property": "electric field gradients and quadrupole couplings", "method": {"name": "r²SCAN", "program": "our DFT code", "known_error": "In our tests on 74 crystals, 83 quadrupole couplings of various elements lay typically 10% from the measured ones, and within 25% four times in five, though small ones can be far off."}, "notes": ["The gradients are for atoms at rest. Vzz is the tensor's principal value of largest size. A coupling is the size of eQVzz/h, for the isotope's tabulated quadrupole moment Q (Stone, IAEA, INDC(NDS)-0833, 2021). A site's number counts its element's sites in the structure's order.", "Spin–orbit coupling is left out, which can move the gradients at and beside Ce. In our tests it moved some heavy elements' by next to nothing, and Bi's in Bi₂Se₃ by over half.", "The remaining notes are on the crystal's structure and ground state.", "r²SCAN leaves the 4f electron of trivalent Ce at the Fermi level, which can make an insulator a metal. A partly filled 4f shell has several states in r²SCAN, and a calculation can end in one that is up to 0.1 eV per atom above the lowest."], "caution": "Some of these results are doubtful; see the notes after them.", "structure": {"origin_choice": 2, "cell": {"a": 9.702, "c": 6.128}, "sites": [["Ce", "4a", 0, 0.75, 0.125], ["Ni", "4b", 0, 0.25, 0.375], ["Ni", "32i", 0.1243, 0.0472, 0.1867], ["Si", "8d", 0, 0, 0.5]], "relaxed_in": "r²SCAN", "starting_structure": "a calculated one from the Materials Project"}, "values": {"sites": {"Ce": {"Vzz_1e21_V_per_m2": null}, "Ni1": {"Vzz_1e21_V_per_m2": 2.33, "asymmetry": 0.0, "Vzz_axis": "along c", "isotope": "61Ni", "quadrupole_coupling_size_MHz": 9.14, "highest_NQR_line_MHz": 4.57}, "Ni2": {"Vzz_1e21_V_per_m2": -2.62, "asymmetry": 0.98, "isotope": "61Ni", "quadrupole_coupling_size_MHz": 10.3, "highest_NQR_line_MHz": 5.89}, "Si": {"Vzz_1e21_V_per_m2": 2.58, "asymmetry": 0.03}}}, "ground_state": {"method": "r²SCAN", "program": "our DFT code", "energy_above_hull_meV_per_atom": 0, "magnetic_order": "none"}, "notes_on_the_results": {"notes": ["In 10²¹ V/m², Vzz comes out as +2.41 (asymmetry 0.00) at Ce. That isn't given as a value, since the f shell may be partly filled, and this calculation can't be relied on for which of its orbitals are filled.", "By Löwdin's projections, Ni1's d orbitals hold 8.87 electrons, and dxy + dx²−y² − (dxz + dyz)/2 − dz² is −0.03, with z along the axis of Vzz; Ni2's d orbitals hold 8.87 electrons, and dxy + dx²−y² − (dxz + dyz)/2 − dz² is −0.02, with z along the axis of Vzz. These counts move charge from anions to cations, so they compare only between sites with like neighbours, and to about 0.03 electron. A positive imbalance makes Vzz more positive, but uneven p orbitals, which aren't counted, often outweigh it.", "The gradient at Ni1 and Ni2 is less sure than the known error says. In our repeats of gradients over 0.3 × 10²¹ V/m² that passed our other checks, our DFT code's and VASP's sizes differed by over a quarter at 17 of 48 sites of Ni and 12 of 44 of Ir, against 4% of all others.", "At Si, a coarser mesh of k-points may change the gradient by up to a quarter, or by 0.04 × 10²¹ V/m² where it is small.", "Where the asymmetry is near 1, Vzz's sign and axis say little."]}, "run_times": {"this_property": ["Our DFT code, r²SCAN single point with electric field gradients, 2 runs (24 atoms): 32 s (320 k-points) and 37 s (768 k-points) on 16 vCPUs (AMD EPYC).", "Our DFT code, r²SCAN single point (24 atoms, 320 k-points): 36 s on 16 vCPUs (AMD EPYC).", "Together these used 28 vCPU-minutes."]}}